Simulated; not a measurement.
{"material": "amorphous Sn₅₄In₄₆ oxide", "nominal_atomic_percent": {"In": 16.61, "O": 63.9, "Sn": 19.49}, "how_its_cells_were_made": "The learned potential PET-MAD-S 1.6 cooled 6 melts of about 97 atoms (starting temperature 3500 to 3900 K) at 77 to 85 K/ps, with its pressure corrected to DFT's, to 45% of their starting temperature, and then to 300 K in a few ps. VASP, in r²SCAN+rVV10 without spin, then relaxed each glass's atoms and volume at 0 K. Springs kept the hot anions from pairing. So fast a quench leaves more disorder than a real glass has, and the composition may really crystallise or unmix.", "cell": "Number 5 of 6. One cell's values scatter about the glass's.", "atoms_in_the_cell": {"In": 16, "O": 62, "Sn": 19}, "structure": {"method": "A learned potential's quench, last relaxed in r²SCAN+rVV10 by our DFT code.", "cubic_cell_side_angstrom": 10.845, "positions_angstrom": {"In": [[3.71, 3.15, 9.96], [5.54, 0.01, 1.05], [2.76, 8.6, 1.36], [0.28, 6.27, 3.49], [3.06, 4.34, 5.59], [3.07, 6.59, 8.79], [9.14, 5.73, 0.66], [9.54, 3.41, 3.26], [8.67, 8.54, 2.11], [7.0, 0.66, 8.52], [9.12, 4.66, 8.6], [8.9, 0.73, 0.46], [0.52, 8.02, 9.57], [3.47, 10.23, 8.11], [0.43, 0.38, 2.73], [3.37, 5.81, 1.78]], "O": [[1.1, 6.28, 8.34], [4.71, 5.55, 9.56], [9.49, 7.14, 9.73], [4.88, 3.27, 6.28], [0.24, 4.42, 2.17], [6.89, 10.33, 10.34], [5.59, 3.13, 9.1], [5.97, 0.55, 4.76], [10.02, 2.98, 7.64], [9.4, 9.57, 0.22], [1.93, 2.91, 6.75], [3.34, 0.31, 6.17], [9.96, 7.03, 1.97], [5.42, 3.06, 3.34], [4.79, 7.4, 1.25], [10.76, 2.01, 4.56], [2.73, 2.79, 4.14], [3.85, 8.92, 3.14], [9.53, 5.97, 7.03], [7.04, 4.35, 4.82], [0.24, 1.39, 10.12], [7.49, 5.07, 10.15], [4.27, 0.57, 2.7], [4.6, 5.84, 3.57], [1.53, 5.74, 5.2], [6.76, 9.34, 2.81], [8.84, 10.67, 5.45], [2.84, 1.29, 9.07], [8.51, 9.88, 8.17], [8.2, 2.07, 4.34], [9.4, 10.3, 2.92], [5.0, 2.16, 0.61], [7.52, 1.82, 6.86], [5.61, 4.87, 1.11], [1.99, 1.68, 1.35], [7.54, 7.49, 0.65], [1.7, 3.61, 9.7], [7.92, 2.05, 10.0], [5.19, 8.8, 5.22], [10.37, 7.82, 5.03], [3.0, 3.93, 1.16], [3.76, 10.15, 0.16], [0.34, 0.75, 6.92], [10.05, 4.22, 10.43], [1.97, 7.02, 2.57], [7.16, 6.69, 3.54], [6.51, 7.68, 9.02], [9.48, 5.18, 4.41], [3.55, 5.08, 7.43], [7.73, 7.97, 6.2], [2.25, 7.24, 10.64], [0.12, 8.55, 7.47], [7.47, 4.56, 7.36], [3.84, 8.19, 7.71], [1.11, 9.91, 1.24], [5.86, 6.31, 6.45], [1.7, 9.73, 9.21], [1.89, 10.8, 4.1], [5.56, 10.22, 7.73], [7.95, 4.08, 1.85], [10.15, 1.92, 1.72], [7.27, 1.0, 1.85]], "Sn": [[1.72, 1.42, 5.44], [0.93, 2.23, 8.35], [5.79, 8.24, 7.1], [6.0, 6.52, 10.69], [0.65, 3.2, 0.61], [9.44, 1.67, 6.15], [4.09, 10.41, 4.46], [7.66, 0.18, 3.67], [9.38, 9.06, 6.44], [5.51, 4.67, 7.67], [1.94, 0.23, 10.67], [6.72, 3.32, 0.13], [0.45, 6.74, 6.53], [5.45, 7.77, 3.45], [6.36, 4.84, 3.02], [8.11, 8.69, 9.79], [6.33, 2.49, 5.24], [3.73, 2.44, 2.39], [7.95, 5.91, 5.73]]}}, "density": {"method": "The volume that VASP's r²SCAN+rVV10 gave after the learned potential's quench.", "known_error": "It was 4% from the measured density (root mean square) in 45 oxide glasses and dense films.", "g_per_cm3": 6.62}, "thermal_conductivity": {"method": "Calculated by the harmonic theory of Allen and Feldman, in r²SCAN+rVV10 without spin, by our plane-wave PAW DFT code. That relaxed the cell's atoms again at its volume, to 0.003 eV/Å, and found its force constants by perturbation theory, at 500 eV and Γ. They were interpolated to 4×4×4 wavevectors, with the long-ranged forces of the Born charges. A mode's diffusivity sums its couplings to the others by the heat flux, and we gave that sum's delta function a Gaussian's standard deviation of 1.1 meV, which is four spacings of the lower half of the modes. The modes have Bose–Einstein statistics, and the structure is frozen at every temperature. Anharmonicity, the long free paths of sound waves, any electrons' heat and a film's interfaces are left out.", "known_error": "It usually reads low, and it failed its check on films. For about 55 bulk oxide glasses at room temperature, it gave a median 0.8 of the measured value, and 0.65 to 1.1 for eight in ten. About a quarter of those were measured as diffusivities, which we multiplied by our own heat capacities. For 19 oxide and nitride films the median was 0.8 too, but that range was 0.5 to 1.6, and it predicted the changes between one laboratory's films no better than assuming none. In–Zn and In–Ga–Zn oxides read 0.45 to 0.75, and no oxide of Hf or Zr could be checked. Other temperatures are nearly unchecked, and the cold values can be much lower still, as Si₃N₄'s was at 100 K.", "at_300_k_w_per_m_k": 0.763, "along_x_y_and_z_at_300_k_w_per_m_k": [0.749, 0.733, 0.808], "by_temperature_w_per_m_k": {"100 K": 0.413, "150 K": 0.549, "200 K": 0.646, "250 K": 0.715, "300 K": 0.763, "400 K": 0.822, "500 K": 0.854, "600 K": 0.873}}, "dielectric_response": {"method": "Perturbation theory in r²SCAN+rVV10 by our DFT code, on a shifted 2×2×2 mesh, with the ions' part from the harmonic modes at Γ. One soft mode can dominate that part in a cell.", "known_error": "These weren't themselves checked against measurements. In 356 oxide cells both constants were a median 2% above those of a method in VASP, whose static constant erred by about 25% against measured oxides. That one was 1.6 to 1.8 times too high for five of nine films with much La or Zr, and only 0.4 to 0.6 of the four highest measured constants, those of Nb₂O₅, SrTa₂O₆, LaLuO₃ and a bismuth borate.", "electronic_dielectric_constant": 4.29, "static_dielectric_constant": 14.5, "mean_born_charges_e": {"In": 3.33, "O": -2.09, "Sn": 4.01}}, "run_times": ["r²SCAN+rVV10 relaxation, perturbation theory with a field and Allen–Feldman sums in our DFT code (97 atoms): 645 s on 16 vCPUs (AMD EPYC)."]}